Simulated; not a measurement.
{"formula": "KTlV2O6", "space_group": "C2/c", "property": "electric field gradients and quadrupole couplings", "method": {"name": "r²SCAN", "program": "dft", "known_error": "In our tests on 74 crystals, 83 quadrupole couplings of various elements lay typically 10% from the measured ones, and within 25% four times in five, though small ones can be far off."}, "notes": ["The gradients are for atoms at rest. Vzz is the tensor's principal value of largest size. A coupling is the size of eQVzz/h, for the isotope's tabulated quadrupole moment Q (Stone, IAEA, INDC(NDS)-0833, 2021). A site's number counts its element's sites in the structure's order.", "Spin–orbit coupling is left out, which can move the gradients at and beside Tl. In our tests it moved some heavy elements' by next to nothing, and Bi's in Bi₂Se₃ by over half.", "We haven't compared a gradient at Tl with measurement, so the known error doesn't cover it.", "The remaining notes are on the crystal's structure and ground state.", "In a chromate or an alkali metal's vanadate, the gap in r²SCAN can be too wide, as four were by 15 to 23% in our tests."], "caution": "Some of these results are doubtful; see the notes after them.", "structure": {"cell": {"a": 11.062, "b": 11.318, "c": 5.627, "beta": 96.65}, "sites": [["K", "4e", 0, 0.1866, 0.25], ["Tl", "4e", 0, 0.6031, 0.25], ["V", "8f", 0.2121, 0.0835, 0.7701], ["O", "8f", 0.1369, 0.2048, 0.6953], ["O", "8f", 0.1404, 0.3905, 0.2068], ["O", "8f", 0.1677, 0.0277, 0.0473]], "relaxed_in": "r²SCAN", "starting_structure": "a calculated one from the Alexandria database"}, "values": {"sites": {"K": {"Vzz_1e21_V_per_m2": 0.84, "asymmetry": 0.93, "isotope": "39K", "quadrupole_coupling_size_MHz": 1.23, "highest_NQR_line_MHz": 0.698}, "Tl": {"Vzz_1e21_V_per_m2": 8.6, "asymmetry": 0.88}, "V": {"Vzz_1e21_V_per_m2": -3.99, "asymmetry": 0.81, "Vzz_axis": "at 40° to its shortest bond (to O)", "isotope": "51V", "quadrupole_coupling_size_MHz": 5.02, "highest_NQR_line_MHz": 1.0}, "O1": {"Vzz_1e21_V_per_m2": -3.42, "asymmetry": 0.3, "isotope": "17O", "quadrupole_coupling_size_MHz": 2.12, "highest_NQR_line_MHz": 0.624}, "O2": {"Vzz_1e21_V_per_m2": -3.32, "asymmetry": 0.62, "isotope": "17O", "quadrupole_coupling_size_MHz": 2.06, "highest_NQR_line_MHz": 0.579}, "O3": {"Vzz_1e21_V_per_m2": 3.6, "asymmetry": 0.62, "isotope": "17O", "quadrupole_coupling_size_MHz": 2.23, "highest_NQR_line_MHz": 0.627}}}, "ground_state": {"method": "r²SCAN", "program": "dft", "energy_above_hull_meV_per_atom": 14, "magnetic_order": "none"}, "notes_on_the_results": {"notes": ["By Löwdin's projections, V's d orbitals hold 3.29 electrons, and dxy + dx²−y² − (dxz + dyz)/2 − dz² is −0.21, with z along the axis of Vzz. These counts move charge from anions to cations, so they compare only between sites with like neighbours, and to about 0.03 electron. A positive imbalance makes Vzz more positive, but uneven p orbitals, which aren't counted, often outweigh it.", "Where the asymmetry is near 1, Vzz's sign and axis say little."]}, "run_times": {"this_property": ["r²SCAN single point with electric field gradients (20 atoms, 120 k-points): 15 s on 16 vCPUs (Intel Xeon).", "r²SCAN single point (20 atoms, 120 k-points): 28 s on 16 vCPUs (Intel Xeon).", "Together these used 11 vCPU-minutes."]}}